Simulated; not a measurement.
{"material": "amorphous Si₅₄Al₄₆ oxynitride with 41% N", "nominal_atomic_percent": {"Al": 18.63, "N": 24.39, "O": 35.1, "Si": 21.87}, "how_its_cells_were_made": "The learned potential PET-MAD-S 1.6 cooled 6 melts of about 100 atoms (starting temperature 3700 to 4100 K) at 81 to 91 K/ps, with its pressure corrected to DFT's, to 45% of their starting temperature, and then to 300 K in a few ps. VASP, in r²SCAN+rVV10 without spin, then relaxed each glass's atoms and volume at 0 K. Springs kept the hot anions from pairing. So fast a quench leaves more disorder than a real glass has, and the composition may really crystallise or unmix.", "cell": "Number 3 of 6. One cell's values scatter about the glass's.", "atoms_in_the_cell": {"Al": 19, "N": 25, "O": 35, "Si": 22}, "structure": {"method": "A learned potential's quench, last relaxed in r²SCAN+rVV10 by our DFT code.", "cubic_cell_side_angstrom": 10.518, "positions_angstrom": {"Al": [[8.21, 4.02, 3.8], [1.58, 1.09, 2.81], [7.18, 1.69, 1.21], [9.89, 4.75, 8.47], [0.07, 7.99, 10.03], [4.7, 4.84, 3.96], [7.02, 4.0, 9.61], [0.02, 7.46, 7.19], [1.12, 9.86, 5.79], [5.01, 1.99, 5.36], [7.36, 0.56, 6.44], [3.41, 7.49, 5.49], [2.42, 1.96, 10.1], [7.87, 6.3, 6.24], [6.52, 9.34, 4.64], [2.3, 9.66, 0.78], [0.43, 1.8, 7.69], [0.3, 2.86, 1.88], [2.72, 2.64, 7.0]], "N": [[3.0, 9.33, 5.38], [10.09, 1.17, 2.37], [3.09, 5.84, 4.31], [0.36, 9.39, 0.89], [8.03, 0.0, 1.38], [10.28, 8.6, 5.81], [1.01, 0.09, 7.45], [3.74, 6.35, 8.94], [5.87, 10.09, 3.11], [1.39, 8.13, 8.71], [1.91, 6.73, 6.57], [7.6, 2.37, 10.15], [5.8, 10.08, 6.1], [10.19, 6.92, 0.98], [1.62, 7.96, 2.94], [9.43, 2.74, 4.45], [3.06, 10.45, 2.31], [8.31, 5.49, 2.6], [7.59, 4.74, 5.38], [9.65, 2.93, 8.27], [8.51, 5.36, 9.87], [7.7, 7.71, 4.79], [8.31, 10.49, 4.72], [3.91, 1.41, 6.63], [6.91, 6.59, 7.85]], "O": [[9.57, 8.68, 3.14], [2.86, 4.26, 6.5], [1.28, 10.42, 4.08], [1.88, 2.49, 8.54], [8.21, 0.7, 7.92], [2.38, 0.14, 9.84], [1.11, 2.34, 6.07], [4.78, 7.08, 6.43], [5.82, 6.1, 3.58], [0.65, 4.74, 5.04], [5.15, 3.81, 5.37], [9.41, 7.77, 8.71], [7.54, 7.96, 10.18], [4.25, 1.57, 3.89], [5.33, 6.96, 0.41], [3.7, 3.0, 10.51], [6.49, 3.88, 7.89], [5.4, 8.44, 8.76], [5.72, 9.57, 0.6], [0.96, 5.54, 8.8], [1.57, 1.93, 1.11], [5.34, 1.69, 1.49], [5.92, 4.22, 0.44], [9.48, 5.96, 7.07], [4.4, 3.87, 2.57], [3.14, 6.04, 1.47], [3.51, 9.52, 7.82], [7.17, 7.96, 2.22], [3.91, 8.05, 3.47], [7.62, 2.34, 2.88], [6.75, 2.14, 5.89], [1.36, 2.8, 3.45], [9.82, 0.86, 10.02], [3.05, 8.23, 0.31], [10.1, 4.17, 1.18]], "Si": [[2.04, 9.75, 8.43], [3.76, 6.8, 0.13], [8.71, 1.75, 9.08], [9.68, 0.18, 0.99], [2.15, 6.56, 8.29], [6.61, 3.77, 6.29], [2.91, 6.83, 2.89], [9.1, 8.85, 4.69], [4.77, 3.35, 1.11], [0.47, 3.14, 4.81], [7.26, 6.72, 3.26], [5.22, 7.02, 7.96], [2.06, 5.31, 5.61], [0.13, 8.1, 2.11], [4.13, 10.26, 6.5], [9.21, 5.52, 1.09], [8.83, 1.35, 3.62], [5.97, 8.28, 10.23], [8.05, 6.88, 9.08], [2.64, 9.29, 3.64], [6.8, 9.49, 1.84], [4.67, 0.65, 2.67]]}}, "density": {"method": "The volume that VASP's r²SCAN+rVV10 gave after the learned potential's quench.", "known_error": "It was 4% from the measured density (root mean square) in 45 oxide glasses and dense films.", "g_per_cm3": 2.91}, "thermal_conductivity": {"method": "Calculated by the harmonic theory of Allen and Feldman, in r²SCAN+rVV10 without spin, by our plane-wave PAW DFT code. That relaxed the cell's atoms again at its volume, to 0.003 eV/Å, and found its force constants by perturbation theory, at 500 eV and Γ. They were interpolated to 4×4×4 wavevectors, with the long-ranged forces of the Born charges. A mode's diffusivity sums its couplings to the others by the heat flux, and we gave that sum's delta function a Gaussian's standard deviation of 1.6 meV, which is four spacings of the lower half of the modes. The modes have Bose–Einstein statistics, and the structure is frozen at every temperature. Anharmonicity, the long free paths of sound waves, any electrons' heat and a film's interfaces are left out.", "known_error": "It usually reads low, and it failed its check on films. For about 55 bulk oxide glasses at room temperature, it gave a median 0.8 of the measured value, and 0.65 to 1.1 for eight in ten. About a quarter of those were measured as diffusivities, which we multiplied by our own heat capacities. For 19 oxide and nitride films the median was 0.8 too, but that range was 0.5 to 1.6, and it predicted the changes between one laboratory's films no better than assuming none. In–Zn and In–Ga–Zn oxides read 0.45 to 0.75, and no oxide of Hf or Zr could be checked. Other temperatures are nearly unchecked, and the cold values can be much lower still, as Si₃N₄'s was at 100 K.", "cautions": ["Some of these results are doubtful; see the notes after them."], "at_300_k_w_per_m_k": 1.21, "along_x_y_and_z_at_300_k_w_per_m_k": [1.11, 1.18, 1.33], "by_temperature_w_per_m_k": {"100 K": 0.485, "150 K": 0.75, "200 K": 0.949, "250 K": 1.1, "300 K": 1.21, "400 K": 1.35, "500 K": 1.44, "600 K": 1.5}, "notes_on_the_results": {"cautions": ["In this cell, halving or doubling the Gaussian changes the value at 100 K by 12%."]}}, "dielectric_response": {"method": "Perturbation theory in r²SCAN+rVV10 by our DFT code, on a shifted 2×2×2 mesh, with the ions' part from the harmonic modes at Γ. One soft mode can dominate that part in a cell.", "known_error": "These weren't themselves checked against measurements. In 356 oxide cells both constants were a median 2% above those of a method in VASP, whose static constant erred by about 25% against measured oxides. That one was 1.6 to 1.8 times too high for five of nine films with much La or Zr, and only 0.4 to 0.6 of the four highest measured constants, those of Nb₂O₅, SrTa₂O₆, LaLuO₃ and a bismuth borate.", "electronic_dielectric_constant": 3.2, "static_dielectric_constant": 7.36, "mean_born_charges_e": {"Al": 2.74, "N": -2.24, "O": -1.88, "Si": 3.17}}, "run_times": ["r²SCAN+rVV10 relaxation, perturbation theory with a field and Allen–Feldman sums in our DFT code (101 atoms): 441 s on 16 vCPUs (AMD EPYC)."]}